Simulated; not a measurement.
{"formula": "K3YF6", "space_group": "P2_1/c", "property": "relaxed structure and ground state", "method": {"name": "LDA", "program": "dft", "in_general": "The crystal is relaxed with density functional theory in a plane-wave PAW code, using LDA, the local density approximation, with spin. DFT starts from a learned potential's guess (PET-MAD or PET-OMat) where that lies near the starting structure, and from the starting structure too where the guess goes far. A few collinear magnetic orders are tried wherever a moment survives, and the relaxation keeps the starting symmetry unless such an order lowers it. All this is at 0 K, for perfectly ordered crystals, without zero-point energy, spin–orbit coupling, a Hubbard U or long-range dispersion forces.", "caveats": ["Its PAW files were made for PBE, and in tests two programs' LDA formation energies typically differed by 0.01 eV per atom, and by 0.02 in oxides."]}, "structure": {"cell": {"a": 6.127, "b": 6.409, "c": 10.447, "beta": 123.92}, "sites": [["K", "2a", 0, 0, 0], ["K", "4e", 0.2191, 0.0584, 0.7419], ["Y", "2d", 0.5, 0, 0.5], ["F", "4e", 0.1658, 0.1803, 0.4469], ["F", "4e", 0.2456, 0.7314, 0.4194], ["F", "4e", 0.4004, 0.067, 0.2722]], "relaxed_in": "LDA", "starting_structure": "a calculated one from the Materials Project", "before_relaxation": {"space_group": "P2_1/c", "cell": {"a": 6.282, "b": 6.567, "c": 10.779, "beta": 124.17}, "sites": [["K", "2a", 0, 0, 0], ["K", "4e", 0.2237, 0.0563, 0.7431], ["Y", "2d", 0.5, 0, 0.5], ["F", "4e", 0.1695, 0.1776, 0.4501], ["F", "4e", 0.252, 0.7318, 0.4235], ["F", "4e", 0.3944, 0.0634, 0.2741]]}}, "values": {"volume_Å3_per_atom": 17.02, "density_g_per_cm3": 3.12, "formation_energy_eV_per_atom": -3.526, "band_gap_eV": 6.7, "least_direct_gap_eV": 6.83, "magnetic_order": "none"}, "notes_on_the_results": {"notes": ["Relaxed K₃YF₆: space group P2_1/c, 20 atoms in the primitive cell, 17.02 Å³ per atom, 3.12 g/cm³", "Neighbours: K1 has 6 F (2 at 2.48, 2 at 2.55 and 2 at 2.57 Å) [KF₆ octahedron, angles 81 to 99°]. K2 has 8 F (7 at 2.55 to 3.02 and 1 at 3.40 Å) [1 more F at 3.80 Å]. Y has 6 F (4 at 2.14 and 2 at 2.15 Å) [YF₆ octahedron]. F1 has 1 Y at 2.14 Å and 4 K at 2.48 to 3.02 Å. F2 has 1 Y at 2.15 Å and 4 K (3 at 2.56 to 2.72 and 1 at 3.40 Å). F3 has 1 Y at 2.14 Å and 3 K (2 at 2.55 and 1 at 2.59 Å). The shortest K–K distance is 3.52 Å and K–Y 3.61 Å.", "Formation energy: −3.526 eV per atom, from bcc K (space group Im-3m), hcp Y (space group P6_3/mmc) and F₂ molecules.", "Magnetism: no moments survive from a start with parallel spins.", "Band gap (LDA): 6.70 eV, indirect, from the zone-boundary point k = (0.5, 0, 0) to Γ. The least direct gap is 6.83 eV, at Γ. Here k is in the reciprocal axes of the conventional cell."]}, "run_times": {"this_calculation": ["LDA single point, 2 runs (20 atoms): 12 s (36 k-points, spin-polarised) and 18 s (120 k-points) on 4 vCPUs (AMD EPYC).", "LDA relaxation (20 atoms, 36 k-points, 6 steps): 6 s on 16 vCPUs (AMD EPYC).", "LDA single point with band energies (20 atoms, 36 k-points, bands at 78 k-points): 6 s on 16 vCPUs (AMD EPYC).", "LDA single point with band energies (20 atoms, 36 k-points, bands at 35 k-points): 10 s on 4 vCPUs (AMD EPYC).", "Together these used 5.9 vCPU-minutes."]}}